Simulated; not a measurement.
{"formula": "Ca4AsTe2Cl", "space_group": "P2/m", "property": "spin–orbit splittings at the band edges", "method": {"name": "r²SCAN with spin–orbit coupling", "program": "dft", "known_error": "In our tests on 11 semiconductors with no atom heavier than tellurium, r²SCAN's split-off energies were typically 5% under the measured ones (in Carrier and Wei, arXiv:cond-mat/0403409), while its gaps are usually too narrow, and its spin splittings have had only one test against measurement (Sakano et al., arXiv:1205.3005)."}, "notes": ["The bands, and so the gap, were made self-consistent with spin–orbit coupling, with no atom moved.", "The crystal has an inversion, which with time reversal keeps every level twofold, so no band's spins are split.", "The remaining notes are on the crystal's structure and ground state.", "The gap in r²SCAN+rVV10 is typically 20 to 30% too narrow, by our tests.", "With spin–orbit coupling a gap in r²SCAN+rVV10 is usually too narrow, so it needn't be nearer the real one than the gap without."], "caution": "Some of these results are doubtful; see the notes after them.", "values": {"r²SCAN_gap_without_the_coupling_eV": 1.29, "r²SCAN_gap_with_the_coupling_eV": 1.15, "valence_top_at": "Γ", "conduction_bottom_at": "Γ", "valence_spin_splitting_meV": 0, "valence_spin_splitting_coefficient_α_eV_Å": 0, "conduction_spin_splitting_meV": 0, "conduction_spin_splitting_coefficient_α_eV_Å": 0}, "structure": {"cell": {"a": 7.45, "b": 4.362, "c": 7.508, "beta": 108.86}, "sites": [["Ca", "2m", 0.2357, 0, 0.7596], ["Ca", "2n", 0.2311, 0.5, 0.2278], ["As", "1a", 0, 0, 0], ["Te", "1f", 0, 0.5, 0.5], ["Te", "1g", 0.5, 0, 0.5], ["Cl", "1e", 0.5, 0.5, 0]], "relaxed_in": "r²SCAN+rVV10", "starting_structure": "a calculated one from the Alexandria database"}, "ground_state": {"method": "r²SCAN+rVV10", "program": "dft", "energy_above_hull_meV_per_atom": 47, "magnetic_order": "none"}, "notes_on_the_results": {"notes": ["Without the coupling, the valence edge at Γ has three levels within 443 meV. With it, the second pair of levels there lies 185 meV lower than the first, and the third 638 meV lower. The closest fit to one threefold level has a split-off energy of 361 meV. That doesn't count as a value, since levels so far apart may be unrelated, and fit by chance.", "Without the coupling, the conduction edge isn't a threefold level that lies clear of the other bands, so it gets no split-off energy."]}, "run_times": {"this_property": ["r²SCAN single point, 2 runs (8 atoms): 11 s (48 k-points) and 17 s (168 k-points) on 4 vCPUs (Intel Xeon).", "r²SCAN single point with band energies, 2 runs (8 atoms, 48 k-points): 10 s (bands at 10 k-points) and 25 s (bands at 108 k-points) on 4 vCPUs (Intel Xeon).", "r²SCAN+SOC single point with band energies (8 atoms, 48 k-points, with a search for the band edges over many further k-points): 16 s on 16 vCPUs (Intel Xeon).", "Together these used 8.5 vCPU-minutes."]}}